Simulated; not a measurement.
{"formula": "Y5GaAl2", "space_group": "I4/mcm", "property": "plasma frequency and Fermi velocity", "method": {"name": "r²SCAN", "program": "The DFT code and BoltzTraP2 26.3.1", "known_error": "In our tests on 28 metals, its plasma frequencies missed the measured ones by 13% in the median and were mostly too high, most of all in the magnets Fe and FeSn, at 1.7 and 2.6 times the measured."}, "notes": ["BoltzTraP2 interpolated the bands from 851 irreducible k-points. The sums over the Fermi surface are at 300 K, without spin–orbit coupling. The plasma frequency is Drude's, unscreened. All electrons are taken to have one mean free path λ, which isn't calculated. Correlations that make electrons heavier are left out.", "These are the figures of the magnetic order that is given, and can change much with that order."], "caution": "The crystal's structure or ground state is in some doubt; see the notes after the results.", "values": {"plasma_frequency_eV": 1.9, "rms_fermi_velocity_1e5_m_per_s": 2.35, "resistivity_times_mean_free_path_1e-16_ohm_m2": 35.3, "lowest_plasma_frequency_eV": 1.39, "highest_plasma_frequency_eV": 2.11, "resistivity_times_mean_free_path_along_best_axis_1e-16_ohm_m2": 29.0, "resistivity_times_mean_free_path_along_worst_axis_1e-16_ohm_m2": 63.0, "spin_polarisation_of_current_percent": 8}, "structure": {"cell": {"a": 7.767, "c": 14.192}, "sites": [["Y", "4c", 0, 0, 0], ["Y", "16l", 0.1699, 0.6699, 0.1485], ["Ga", "4a", 0, 0, 0.25], ["Al", "8h", 0.3794, 0.8794, 0]], "relaxed_in": "r²SCAN", "starting_structure": "a calculated one from the Alexandria database"}, "ground_state": {"method": "r²SCAN", "program": "dft", "energy_above_hull_meV_per_atom": 26, "magnetic_order": "ferromagnetic", "kind_of_order_is_decided_in_this_method": false}, "notes_on_the_results": {"notes": ["The plasma frequency is 2.11 eV in the ab plane and 1.39 along c, with a root mean square of 1.90.", "The resistivity times λ is 29.0 × 10⁻¹⁶ Ω m² in the ab plane and 63.0 along c, with a harmonic mean of 35.3.", "The mean plasma frequency is 1.39 eV for the majority spin and 1.29 eV for the minority spin, which add in squares. In these sums the two spins have 0.37 and 0.30 states per eV and atom, with root-mean-square velocities of 2.32 and 2.40 × 10⁵ m/s. With one relaxation time, the current's spin polarisation is 8%, in favour of the majority spin.", "The remaining notes are on the crystal's structure and ground state.", "The magnetic order is undecided, since a rougher run with opposed spins, which are slight within the atomic spheres, ended near or below parallel spins and wasn't followed up. DFT often gives a metal weak moments that the real one lacks, so this one's may not be real."]}, "run_times": {"this_property": ["r²SCAN single point with band energies, 10 runs (16 atoms, 200 k-points, spin-polarised): from 26 s (bands at 27 k-points) to 1.8 min (bands at 320 k-points) on 16 vCPUs (AMD EPYC), summing to 12 min.", "BoltzTraP2, band interpolation and Boltzmann transport, 5 runs (16 atoms): from 4 s (24 bands, 66 irreducible k-points) to 15 s (24 bands, 851 irreducible k-points) on 4 vCPUs, summing to 36 s.", "Together these used 3.2 vCPU-hours."]}}